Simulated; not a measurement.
{"formula": "Zr2Ni4Al3", "space_group": "Cmce", "property": "optical response and colour of a metal", "method": {"name": "r²SCAN", "program": "dft", "known_error": "In our tests on 21 metals, its reflectance near 633 nm missed the measured one by 4 percentage points in the median, but by 19 to 28 in copper, TiN and AuAl₂, and in an earlier test by 38 in VN."}, "notes": ["The spectrum is that of independent particles, without local fields or spin–orbit coupling. The free electrons' damping isn't calculated, but taken as 0.1 eV. The transitions between bands are smeared by 0.1 eV, and their lifetimes, which would smooth peaks and dips, are left out.", "A reflectance is a flat surface's at normal incidence, and the colour is that of its mirror reflection in daylight. They and ε are means over polarisations. The film is free-standing and has that mean ε, and the sunlight is AM1.5G. The sphere is far smaller than the wavelength, and a value for a range is a mean over photon energy.", "The lowest plasmon is taken as the first energy at which ε₁ rises through zero with an ε₂ under 2, or under 5 if that zero is sharp. The strongest peak of energy loss can lie far higher. Over 8 eV ε₁ often grazes zero, so the plasmon can be many eV wide, and another zero could have counted. Its energy hasn't been tested against measurement."], "values": {"unscreened_plasma_energy_of_free_electrons_eV": 2.66, "least_unscreened_plasma_energy_over_polarisations_eV": 2.54, "polarisation_of_plasmon_and_onset": "along a", "lowest_plasmon_eV": 16.46, "interband_onset_eV": null, "reflectance_percent": {"450 nm": 49, "550 nm": 54, "633 nm": 58, "650 nm": 58}, "permittivity_at_633_nm": {"ε1": -3.3, "ε2": 21}, "interband_ε2": {"0.5 eV": 84, "0.75 eV": 55, "1 eV": 39, "1.25 eV": 32, "1.5 eV": 27, "2 eV": 20, "3 eV": 12, "5 eV": 8.9}, "plasmonic_quality_−ε1/ε2_at_633_nm": 0.16, "colour_CIELAB": {"L*": 79, "a*": 1, "b*": 5, "C*": 5}, "sunlight_absorbed_by_an_opaque_piece_percent": 41, "daylight_through_a_10_nm_film_percent": 25, "width_of_hyperbolic_range_eV": 0.0, "absorption_of_a_small_sphere_in_water_um2_per_um3": {"400 to 700 nm": 17, "700 to 1350 nm": 4.9}, "mean_interband_ε2_from_800_to_2500_nm": 44}, "structure": {"cell": {"a": 5.173, "b": 14.478, "c": 6.901}, "sites": [["Zr", "8f", 0, 0.1024, 0.4086], ["Ni", "8e", 0.25, 0.4325, 0.25], ["Ni", "8f", 0, 0.1717, 0.0185], ["Al", "4a", 0, 0, 0], ["Al", "8e", 0.25, 0.2667, 0.25]], "relaxed_in": "r²SCAN", "starting_structure": "a calculated one from the Alexandria database"}, "ground_state": {"method": "r²SCAN", "program": "dft", "energy_above_hull_meV_per_atom": 85, "magnetic_order": "none"}, "notes_on_the_results": {"notes": ["The free electrons' plasma energy is 2.66 eV (2.9 along a, 2.5 along b and 2.6 along c). The plasmon is given for light polarised along a, where the crystal conducts best. That polarisation's ε₁ first rises through zero at 1.06 eV, but with an ε₂ of 30 that is too damped to count as a plasmon. The lowest zero that is sharp, or has little loss, is the plasmon at 16.46 eV.", "For light polarised along a, the ε₂ of the transitions between bands is already over 1 at 0.3 eV, the lowest energy that is looked at, so no onset is given. A clear window, in which it stays under 1 just above the plasmon, is looked for only where the plasmon lies under 5 eV.", "At 633 nm, by axis, ε is 0.15 + 24i along a, −2.9 + 18i along b and −7.1 + 21i along c. Depending on the polarisation, it reflects 56% along a, 55% along b and 62% along c, a contrast of 7 points.", "The absorption of a small sphere of it in water has no strong, clear peak between 0.5 and 5 eV, but rises to 60 μm² per μm³ by 5 eV. The sphere's plasmon needs ε₁ near −3.5 and a small ε₂.", "From 3.31 eV to 4.55 eV, ε₁ is negative for one polarisation and positive for another, and that is the widest of several such stretches. But to count as hyperbolic it has to be larger in size than ε₂ in both, and no such range is 0.05 eV wide. Within that stretch it comes nearest at 4.36 eV, where ε is −2.2 + 11i along a, 0.33 + 12i along b and 1.6 + 10i along c."]}, "run_times": {"this_property": ["r²SCAN single point with independent-particle optics (18 atoms, 216 k-points, 108-point k-mesh for the optics, 247 bands, k·p interpolation between the k-points): 6.0 min on 4 vCPUs (Intel Xeon)."]}}